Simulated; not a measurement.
{"formula": "PrB2O4Cl", "space_group": "P-1", "property": "lattice thermal conductivity", "of": {"temperature_K": 300}, "method": {"name": "the phonons' Boltzmann equation with three-phonon, four-phonon and isotope scattering, and wave-like tunnelling between branches, on forces from r²SCAN", "program": "Our DFT code, phono3py 4.13 and FourPhonon 1.3, with our own scripts for the force constants", "known_error": "In our test of r²SCAN near 300 K on 44 crystals that are bonded in three dimensions, it lay typically 13% above single crystals' measured values and 50% above polycrystals', and one in ten was off by a factor of 2."}, "notes": ["The conductivity is a mean over directions, for the perfect lattice as it is at 0 K, whether or not that survives to this temperature.", "The force constants were fitted to the forces in 142 randomly displaced supercells, with Born charges found by perturbation theory in our DFT code with r²SCAN.", "The strongest bonds set the cubic forces' share, which says little of a loosely held atom.", "The carriers' medians are weighted by the heat that each mode carries, and that of the free path needn't be the product of the other two. These medians follow whichever modes still carry the heat, so more scattering can raise them.", "Branches are counted from the lowest at each wavevector.", "The phonons' mesh has 539 wavevectors, and a listed mode's share of the heat is that of all its equivalent wavevectors together. The modes nearest Γ also stand for the longer waves that the mesh misses, so their shares, and those of the lowest frequencies, depend on the mesh.", "Tunnelling between branches is in the conductivity, and is left out of the shares of the heat and of the medians.", "The 4f levels of Pr, which scatter phonons and hold heat in a real crystal, are left out.", "Wavevectors q are in the reciprocal axes of the conventional cell.", "Our tests of these vibrations against measurement had no crystal with a partly filled 4f shell in the core.", "The remaining notes are on the crystal's structure and ground state.", "Pr is calculated as trivalent, with its 4f electrons held in the core, so their moment and levels are left out. Its PAW file is pslibrary's, regenerated with an added f projector that was set by agreement with VASP.", "Pr's filled 4f level can really lie above the anions' bands, and narrow the gap greatly.", "The gap in r²SCAN is usually too narrow, unless a real 4f level lies inside it."], "caution": "Some of these results are doubtful; see the notes after them.", "structure": {"cell": {"a": 4.218, "b": 6.573, "c": 8.125, "alpha": 82.1, "beta": 89.05, "gamma": 72.12}, "sites": [["Pr", "2i", 0.2118, 0.0321, 0.2215], ["B", "2i", 0.1692, 0.3489, 0.8533], ["B", "2i", 0.4339, 0.4376, 0.1934], ["O", "2i", 0.0956, 0.464, 0.176], ["O", "2i", 0.163, 0.1525, 0.9206], ["O", "2i", 0.3681, 0.7639, 0.7915], ["O", "2i", 0.4823, 0.3726, 0.8175], ["Cl", "2i", 0.1463, 0.2019, 0.5424]], "relaxed_in": "r²SCAN", "starting_structure": "a measured one from the Crystallography Open Database"}, "values": {"conductivity_W_per_m_K": 3.7, "conductivity_by_axis_W_per_m_K": null, "principal_conductivities_W_per_m_K": null, "isotopically_pure_conductivity_W_per_m_K": 3.9, "conductivity_in_100_nm_grains_W_per_m_K": 3.2, "frequency_below_which_heat_is_carried_in_100_nm_grains_cm-1": {"50%": 175, "90%": 796}, "percent_of_heat_by_the_lowest_three_branches_in_100_nm_grains": 36, "lattice_thermal_diffusivity_mm2_per_s": 1.9, "isochoric_heat_capacity_MJ_per_m3_K": 2.0, "heat_carriers": {"median_free_path_nm": 5.6, "median_speed_km_per_s": 3.4, "median_lifetime_ps": 2.1, "percent_of_heat_capacity_that_carries_half_the_heat": 4.9}, "frequency_below_which_heat_is_carried_cm-1": {"50%": 105, "90%": 788}, "percent_of_heat_by_frequency_cm-1": {"0 to 100": 49, "100 to 200": 9, "200 to 300": 5, "300 to 400": 3, "400 to 500": 8, "500 to 600": 6, "600 to 700": 8, "700 to 800": 4, "800 to 900": 3, "900 to 1000": 3, "over 1000": 3}, "percent_of_heat_by_branch": {"1": 16, "2": 15, "3": 13, "4": 4, "5": 2, "6": 2, "7 to 48": 48}, "modes_that_carry_the_most_heat": [{"branch": 3, "at": "q = (0, 1/7, 0)", "equivalent_wavevectors": 2, "frequency_cm-1": 51, "speed_km_per_s": 6.2, "lifetime_ps": 12, "percent_of_heat": 1.9}, {"branch": 3, "at": "q = (0, 0, 1/7)", "equivalent_wavevectors": 2, "frequency_cm-1": 31, "speed_km_per_s": 5.0, "lifetime_ps": 24, "percent_of_heat": 1.9}, {"branch": 2, "at": "q = (0, 0, 1/7)", "equivalent_wavevectors": 2, "frequency_cm-1": 13, "speed_km_per_s": 2.7, "lifetime_ps": 63, "percent_of_heat": 1.4}, {"branch": 3, "at": "q = (0, 1/7, 1/7)", "equivalent_wavevectors": 2, "frequency_cm-1": 49, "speed_km_per_s": 5.6, "lifetime_ps": 11, "percent_of_heat": 1.2}, {"branch": 3, "at": "q = (0, 1/7, −1/7)", "equivalent_wavevectors": 2, "frequency_cm-1": 58, "speed_km_per_s": 5.9, "lifetime_ps": 10, "percent_of_heat": 1.1}, {"branch": 1, "at": "q = (0, 0, 1/7)", "equivalent_wavevectors": 2, "frequency_cm-1": 12, "speed_km_per_s": 2.5, "lifetime_ps": 52, "percent_of_heat": 1.0}, {"branch": 2, "at": "q = (1/11, 1/7, 0)", "equivalent_wavevectors": 2, "frequency_cm-1": 36, "speed_km_per_s": 3.7, "lifetime_ps": 16, "percent_of_heat": 1.0}, {"branch": 3, "at": "q = (1/11, 0, 0)", "equivalent_wavevectors": 2, "frequency_cm-1": 51, "speed_km_per_s": 5.5, "lifetime_ps": 6.3, "percent_of_heat": 0.8}], "heat_capacity_weighted_anharmonic_linewidth_percent_of_frequency": 2.4, "cubic_forces_at_classical_thermal_displacements_percent_of_harmonic": 13, "four_phonon_percent_of_heat_carrying_phonons_scattering": 11, "tunnelling_percent_of_conductivity": 7}, "ground_state": {"method": "r²SCAN", "program": "our DFT code", "energy_above_hull_meV_per_atom": 0, "magnetic_order_without_4f_moments": "none"}, "notes_on_the_results": {"notes": ["The direction of the lowest principal value lies 16° from c.", "The values by direction aren't settled, since the mesh of phonons is too coarse for them.", "The conductivity would be 12% higher without four-phonon scattering, and 2% lower in the relaxation-time approximation.", "Our own correction for the longest sound waves, which phono3py's mesh samples poorly, gives 8% of the conductivity.", "The grains' walls are taken to scatter every phonon. The conductivity in grains includes 0.27 W/(m K) of tunnelling, which was calculated again with the walls' scattering added to the modes' widths.", "Tunnelling isn't calculated again for the mean values without four-phonon scattering and with one isotope of each element, but is held at 0.27 W/(m K).", "By the fitted force constants, the lowest optical mode at Γ is 69 cm⁻¹, with 76% of its kinetic energy on Pr and 17% on O; and the lowest mode of the waves that double the cell, at q = (0, 0, 1/2), is 33 cm⁻¹, with 63% of its kinetic energy on Pr and 28% on O. Under 40 cm⁻¹ the fit can be off by tens of cm⁻¹, and can hide a weak instability. A mode can be low because its atoms are heavy, so these shares needn't show which atom is held most loosely.", "A separate calculation of its harmonic spectrum, by frozen waves, found no imaginary mode at its own wavevectors."]}, "run_times": {"this_property": ["Drawing of randomly displaced supercells: 3 s on 4 vCPUs (AMD EPYC).", "Our DFT code, r²SCAN single point, 66 runs: from 11 s (48 atoms, 4 k-points) to 30 s (48 atoms, 2×2×2 k-mesh) on 4 vCPUs (AMD EPYC), summing to 23 min.", "Our DFT code, r²SCAN single point, 80 runs: from 7 s (80 atoms, 3 k-points) to 20 s (80 atoms, 2×2×2 k-mesh) on 16 vCPUs (AMD EPYC), summing to 15 min.", "Our DFT code, r²SCAN DFPT permittivity and Born charges with their ground state (16 atoms, 48 k-points): 59 s on 16 vCPUs (AMD EPYC).", "phono3py and FourPhonon, phonon Boltzmann transport with three-phonon scattering and randomly sampled four-phonon processes, after a fit of force constants to given forces (16 atoms, 539 three-phonon q-points): 11 min on 16 vCPUs (Intel Xeon).", "Together these used 8.8 vCPU-hours."]}}